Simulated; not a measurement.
{"formula": "WFeRuIr", "space_group": "Pmmm", "property": "orbital make-up of the electronic states", "method": {"name": "r²SCAN, with Löwdin's projections of the states", "program": "our DFT code", "known_error": "In our tests on 61 crystals, our DFT code and VASP agreed within 0.05 eV on a centre and 1 point on a share nine times in ten, but another choice of orbitals often changes a share by 10 to 60% of itself, and typically moves a centre by 0.1 eV, or by 0.3 for an early metal's d and 0.7 for a metal's p."}, "notes": ["Our DFT code projects the states on free atoms' orbitals, made orthogonal by Löwdin's method, and our own script averages over energy, so counts and shares are approximate.", "A shell's centre is the mean energy of the middle 80% of its filled states, over all its element's atoms, and its marks are the means around their 10% and 90% points. Its count includes its share of the bonds, so a formally empty shell has one too.", "Energies are from the Fermi level, and states are counted down to −12 eV, or −17 for W 5d. A shell may have gaps between its marks, so its centre is a mean and needn't be a level. Weight in a distant band can pull a mark far out, and the centre too.", "Densities of states are of both spins, and are converged to about 5%, except beside narrow peaks and in dips. Those at the Fermi level are averaged over about 0.1 eV, so beside a steep edge they take in its tail.", "The rest of the states lies in shells that aren't named, such as most elements' outer s, or in no orbital, as between the atoms. Most metals' empty p shells aren't projected on, so their neighbours' counts and shares take in part of that weight.", "These states are calculated without spin–orbit coupling, which would split Ir 5d and W 5d.", "The remaining notes are on the crystal's structure and ground state.", "r²SCAN puts the magnetic metals Cr, Fe and Co too low in energy beside many of their compounds, so one that has been made can seem unstable, most of all where that element is among its competing phases.", "r²SCAN can give a metal moments that are too large, or that the real one lacks, and can choose the wrong order."], "caution": "The crystal's structure or ground state is in some doubt; see the notes after the results.", "values": {"filled_shells": {"W 5d": {"electrons_per_atom": 4.8, "centre_eV": -3.75, "lower_mark_eV": -6.2, "upper_mark_eV": -1.1}, "Fe 3d": {"electrons_per_atom": 6.6, "centre_eV": -3.0, "lower_mark_eV": -5.4, "upper_mark_eV": -0.9}, "Ru 4d": {"electrons_per_atom": 7.3, "centre_eV": -3.17, "lower_mark_eV": -5.9, "upper_mark_eV": -0.8}, "Ir 5d": {"electrons_per_atom": 7.9, "centre_eV": -3.83, "lower_mark_eV": -6.0, "upper_mark_eV": -1.2}}, "states_at_the_fermi_level_per_eV_per_atom": 0.6, "mean_states_per_eV_per_atom_in_ranges_from_the_fermi_level": {"−1.5 to 0 eV": 0.85, "−0.3 to 0 eV": 0.57, "0 to 0.3 eV": 0.64, "0 to 1.5 eV": 0.96}, "shares_at_the_fermi_level_percent": {"Ru 4d": 26, "Fe 3d": 24, "W 5d": 21, "Ir 5d": 21, "the rest": 8}, "states_at_the_fermi_level_per_eV_per_atom_of_its_element": {"W 5d": 0.51, "Fe 3d": 0.57, "Ru 4d": 0.62, "Ir 5d": 0.51}}, "structure": {"cell": {"a": 3.647, "b": 3.848, "c": 3.943}, "sites": [["W", "1a", 0, 0, 0], ["Fe", "1g", 0, 0.5, 0.5], ["Ru", "1f", 0.5, 0.5, 0], ["Ir", "1d", 0.5, 0, 0.5]], "relaxed_in": "r²SCAN", "starting_structure": "a calculated one from the Alexandria database"}, "ground_state": {"method": "r²SCAN", "program": "our DFT code", "energy_above_hull_meV_per_atom": 142, "magnetic_order": "antiferromagnetic"}, "notes_on_the_results": {"notes": ["Within 1.5 eV of the Fermi level the density of states, per eV and atom and averaged over about 0.1 eV, is highest (1.45) at +1.45 eV. Within 1.5 eV of the Fermi level it is lowest (0.56) at −0.20 eV.", "The remaining notes are on the crystal's structure and ground state.", "Against the structure on which the magnetic orders were first compared, the lowest one's relaxation strains the crystal by up to 1.7%."]}, "run_times": {"this_property": ["Our DFT code, r²SCAN single point with density of states (8 atoms, 490 k-points, 2,592-point k-mesh for the density of states, spin-polarised): 91 s on 16 vCPUs (Intel Xeon)."]}}